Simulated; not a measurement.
{"formula": "HfZn16", "space_group": "Cmcm", "property": "orbital make-up of the electronic states", "method": {"name": "r²SCAN, with Löwdin's projections of the states", "program": "our DFT code", "known_error": "In our tests on 61 crystals, our DFT code and VASP agreed within 0.05 eV on a centre and 1 point on a share nine times in ten, but another choice of orbitals often changes a share by 10 to 60% of itself, and typically moves a centre by 0.1 eV, or by 0.3 for an early metal's d and 0.7 for a metal's p."}, "notes": ["Our DFT code projects the states on free atoms' orbitals, made orthogonal by Löwdin's method, and our own script averages over energy, so counts and shares are approximate.", "A shell's centre is the mean energy of the middle 80% of its filled states, over all its element's atoms, and its marks are the means around their 10% and 90% points. Its count includes its share of the bonds, so a formally empty shell has one too.", "In our tests against measurement (in arXiv:1505.05245 and arXiv:2007.11150), r²SCAN put the d states of Zn and Cd 1.6 to 3.2 eV too high.", "Energies are from the Fermi level, and states are counted down to −17 eV. A shell may have gaps between its marks, so its centre is a mean and needn't be a level. Weight in a distant band can pull a mark far out, and the centre too.", "Densities of states are of both spins, and are converged to about 5%, except beside narrow peaks and in dips. Those at the Fermi level are averaged over about 0.1 eV, so beside a steep edge they take in its tail.", "These states are calculated without spin–orbit coupling, which would split Hf 5d."], "caution": "Some of these results are doubtful; see the notes after them.", "values": {"filled_shells": {"Hf 5d": {"electrons_per_atom": 4.4, "centre_eV": -2.23, "lower_mark_eV": -6.7, "upper_mark_eV": -0.4}, "Zn 3d": {"electrons_per_atom": 10.0, "centre_eV": -7.83, "lower_mark_eV": -8.5, "upper_mark_eV": -7.3}}, "states_at_the_fermi_level_per_eV_per_atom": 0.22, "mean_states_per_eV_per_atom_in_ranges_from_the_fermi_level": {"−1.5 to 0 eV": 0.29, "−0.3 to 0 eV": 0.27, "0 to 0.3 eV": 0.19, "0 to 1.5 eV": 0.23}, "shares_at_the_fermi_level_percent": {"Hf 5d": 20, "Zn 3d": 3, "the rest": 77}, "states_at_the_fermi_level_per_eV_per_atom_of_its_element": {"Hf 5d": 0.74, "Zn 3d": 0.006}}, "structure": {"cell": {"a": 7.576, "b": 11.388, "c": 11.672}, "sites": [["Hf", "4c", 0, 0.0465, 0.25], ["Zn", "4a", 0, 0, 0], ["Zn", "4c", 0, 0.2912, 0.25], ["Zn", "8f", 0, 0.1769, 0.639], ["Zn", "8f", 0, 0.3787, 0.5322], ["Zn", "8g", 0.1637, 0.6463, 0.25], ["Zn", "16h", 0.1691, 0.1861, 0.0687], ["Zn", "16h", 0.1974, 0.4478, 0.135]], "relaxed_in": "r²SCAN", "starting_structure": "a calculated one from the Materials Project"}, "ground_state": {"method": "r²SCAN", "program": "our DFT code", "energy_above_hull_meV_per_atom": 6, "magnetic_order": "none"}, "notes_on_the_results": {"notes": ["Within 1.5 eV of the Fermi level the density of states, per eV and atom and averaged over about 0.1 eV, is highest (0.34) at +1.15 eV. Within 1.5 eV of the Fermi level it is lowest (0.17) at +0.40 eV.", "The rest of the states lies in shells that aren't named, such as most elements' outer s, or in no orbital, as between the atoms. At the Fermi level it is so large that the named shells are a poor description. Most metals' empty p shells aren't projected on, so their neighbours' counts and shares take in part of that weight."]}, "run_times": {"this_property": ["Our DFT code, r²SCAN single point with density of states (34 atoms, 108 k-points, 726-point k-mesh for the density of states): 4.3 min on 16 vCPUs (Intel Xeon)."]}}